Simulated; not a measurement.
{"formula": "Na3Pa2PuTe6", "space_group": "C2/m", "property": "relaxed structure and formation energy", "method": {"name": "r²SCAN+rVV10", "program": "dft", "known_error": "On compounds of Pa to Cm in our tests, with or without rVV10, it missed over 50 measured formation enthalpies by 0.07 to 0.08 eV per atom and 147 volumes by 2.2% on average."}, "notes": ["A learned potential took the relaxation's first steps, and DFT finished it. No distortion of lower symmetry was looked for, except any that an order of spins or orbitals brings, so the crystal may be unstable against one.", "The values with spin–orbit coupling rest on a further run, with no atom moved and the spins started along c. All the others leave it out. With Pa to Cm we haven't tested the coupling's effect on the formation energy against measurement, and it can differ much between functionals and between programs.", "The hull is built from a list of measured and predicted phases of these elements, in the same method. Most of those were relaxed by a learned potential and then loosely by DFT, which in a few left the potential's cell as it was.", "In our tests the cohesive energies of Th to Cm missed by up to 1 eV per atom.", "The density takes Pu's mass number as 244.", "A label such as Na1 counts that element's sites, in the structure's order.", "The formation energy is relative to bcc Na, tetragonal Pa, distorted δ-Pu (not its usual form, antiferromagnetic in r²SCAN+rVV10, unlike the real metal) and trigonal Te.", "Our list of phases has no other structure of this formula, so none was compared.", "Few compounds of Pa have been made, so a missing competing phase is likelier than usual.", "A partly filled 5f shell has several states in r²SCAN, and a calculation can end in one that is up to 0.1 eV per atom above the lowest, with another gap and another ranking of the magnetic orders.", "The moments on protactinium and plutonium are the spins alone, without the orbital moment, which opposes the spin and is usually as large or larger. The real moments on protactinium and plutonium, and their order, may be quite different, or they may vanish. With five 5f electrons plutonium's real moment is about 1 μB at most, and with six it is zero, so a larger spin here doesn't mean a larger real moment.", "Protactinium and plutonium have no stable isotopes, so this crystal is radioactive.", "Its gap is called direct or indirect in the zone of the magnetic cell, which is twice as large as the crystal's primitive cell and folds its bands.", "Its band edges weren't searched for again with spin–orbit coupling, so its gap with that may be too wide. Its two gaps alone don't show whether spin–orbit coupling has inverted the bands.", "r²SCAN+rVV10 can choose the wrong magnetic order, or give one to a crystal that really has none."], "caution": "Some of these results are doubtful; see the notes after them.", "structure": {"cell": {"a": 7.605, "b": 13.172, "c": 8.007, "beta": 108.46}, "sites": [["Na", "2a", 0, 0, 0], ["Na", "4g", 0, 0.3353, 0], ["Pa", "4h", 0, 0.1668, 0.5], ["Pu", "2d", 0, 0.5, 0.5], ["Te", "4i", 0.2426, 0, 0.7434], ["Te", "8j", 0.2504, 0.3307, 0.7433]], "relaxed_in": "r²SCAN+rVV10", "before_relaxation": {"source": "a calculated one from the Alexandria database", "space_group": "C2/m", "cell": {"a": 7.617, "b": 13.19, "c": 8.11, "beta": 108.24}, "sites": [["Na", "2a", 0, 0, 0], ["Na", "4g", 0, 0.3353, 0], ["Pa", "4h", 0, 0.1667, 0.5], ["Pu", "2d", 0, 0.5, 0.5], ["Te", "4i", 0.2411, 0, 0.7385], ["Te", "8j", 0.2487, 0.3307, 0.7383]]}}, "values": {"formation_energy_eV_per_atom": -1.173, "energy_above_hull_meV_per_atom": 13, "cohesive_energy_eV_per_atom": 4.16, "band_gap_eV": 0.09, "gap_is_direct": false, "least_direct_gap_eV": 0.15, "density_g_per_cm3": 6.73, "volume_Å3_per_atom": 31.7, "magnetic_order": "antiferromagnetic", "kind_of_order_is_decided_in_this_method": false, "net_moment_μB_per_formula_unit": 0.0, "formation_energy_with_spin_orbit_eV_per_atom": -1.156, "band_gap_with_spin_orbit_eV": 0.06, "dimensions_of_bonding": 3, "is_polar": false, "nearest_neighbours_Å": {"Pa–Te": 3.12, "Na–Te": 3.17, "Pu–Te": 3.17}, "neighbours": {"Na1": "6 Te (2 at 3.17 and 4 at 3.21 Å) [NaTe₆ octahedron, angles 86 to 94°]", "Na2": "6 Te (2 at 3.18, 2 at 3.20 and 2 at 3.21 Å) [NaTe₆ octahedron, angles 86 to 94°]", "Pa": "6 Te at 3.12 Å [PaTe₆ octahedron]", "Pu": "6 Te at 3.17 Å [PuTe₆ octahedron]", "Te1": "2 Pa at 3.12 Å, 3 Na (1 at 3.17 and 2 at 3.20 Å) and 1 Pu at 3.17 Å", "Te2": "2 Pa at 3.12 Å, 1 Pu at 3.17 Å and 3 Na (1 at 3.18 and 2 at 3.21 Å)"}, "lowest_mixture_of_other_formulas": [{"formula": "Na2PaTe3", "space_group": "C2/m", "share_of_atoms": 0.75, "formation_energy_eV_per_atom": -1.164, "structure_is_from": "Alexandria"}, {"formula": "Pu3Te4", "space_group": "I-43d", "share_of_atoms": 0.194, "formation_energy_eV_per_atom": -1.486, "structure_is_by_analogy": true}, {"formula": "Pa7Te", "space_group": "Fm-3m", "share_of_atoms": 0.042, "formation_energy_eV_per_atom": -0.245, "structure_is_from": "Alexandria"}, {"formula": "Pa7Te12", "space_group": "P-6", "share_of_atoms": 0.014, "formation_energy_eV_per_atom": -1.039, "structure_is_by_analogy": true}], "energy_above_that_mixture_meV_per_atom": 13}, "notes_on_the_results": {"notes": ["Through its 6 Te, each Na shares edges with 6 Na, 4 Pa and 2 Pu, and corners with 4 Pa and 2 Pu. Through its 6 Te, Pa shares edges with 6 Na, 3 Pa and 3 Pu, and corners with 6 Na. Through its 6 Te, Pu shares edges with 6 Na and 6 Pa, and corners with 6 Na.", "The magnetic order is undecided, since the lowest states are too close to rank with confidence.", "In r²SCAN+rVV10, a gap as narrow as this crystal's is often half the real one, or less."]}, "run_times": {"relaxation_and_ground_state": ["The learned potential PET-OMat, first guess at the structure, which DFT may not use (12 atoms): 8 s on 4 vCPUs (AMD EPYC).", "r²SCAN+rVV10 single point (12 atoms, 3×3×3 k-mesh, spin-polarised): 2.4 min on 4 vCPUs (Intel Xeon).", "r²SCAN+rVV10 single point, 19 runs (spin-polarised): from 50 s (12 atoms, 120 k-points, light settings) to 20 min (24 atoms, 75 k-points, light settings) on 16 vCPUs, summing to 1.7 h.", "r²SCAN+rVV10 single point, 3 runs (spin-polarised, light settings): from 24 min (48 atoms, 30 k-points) to 44 min (24 atoms, 90 k-points) on 32 vCPUs (Intel Xeon), summing to 1.7 h.", "r²SCAN+rVV10 relaxation, 2 runs (12 atoms, spin-polarised): 94 s (96 k-points, 2 steps) and 9.2 min (60 k-points, 6 steps) on 16 vCPUs.", "r²SCAN+rVV10 single point, with its SCF unconverged, 2 runs (24 atoms, spin-polarised, light settings): 6.8 min (90 k-points) and 9.0 min (72 k-points) on 16 vCPUs (Intel Xeon).", "r²SCAN+rVV10 single point with band energies, 4 runs (24 atoms, spin-polarised): from 2.8 min (24 k-points, bands at 9 k-points) to 5.4 min (147 k-points, bands at 26 k-points) on 16 vCPUs (Intel Xeon), summing to 18 min.", "r²SCAN+rVV10+SOC single point with band energies (24 atoms, 24 k-points, bands at 9 k-points): 22 min on 16 vCPUs (Intel Xeon).", "Together these used 100 vCPU-hours."]}}